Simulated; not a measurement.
{"formula": "Sc4Rh7Ge6", "space_group": "Im-3m", "property": "vacancy", "of": {"defect": "Rh vacancy", "site": ["Rh", "12d", 0.25, 0, 0.5], "charge": 0}, "method": {"name": "r²SCAN supercell, relaxed in a fixed cell", "program": "dft", "known_error": "In 25 pure metals the vacancy's energy was 0.3 eV from the measured one on average and up to 1.1 eV off; no alloy or metallic compound was checked, and of magnetic compounds only two oxides, whose O vacancies were 0.3 and 0.9 eV too high."}, "notes": ["It is in a supercell of 68 atoms that repeats every 11.5 Å.", "In the compound the chemical potential of Rh is at most its element's, and wherever it is lower, the vacancy costs less by as much.", "An element's sites are numbered in the order in which the structure lists them."], "values": {"formation_energy_with_its_atom_put_in_its_element_eV": 2.2, "the_same_with_no_atom_moved_eV": 2.28, "element_as": "fcc Rh (space group Fm-3m)", "change_of_net_moment_muB": 0.0}, "structure": {"cell": {"a": 8.122}, "sites": [["Sc", "8c", 0.25, 0.25, 0.25], ["Rh", "2a", 0, 0, 0], ["Rh", "12d", 0.25, 0, 0.5], ["Ge", "12e", 0.3152, 0, 0]], "relaxed_in": "r²SCAN", "starting_structure": "a calculated one from the Materials Project"}, "ground_state": {"method": "r²SCAN", "program": "dft", "energy_above_hull_meV_per_atom": 0, "magnetic_order": "none"}, "notes_on_the_results": {"notes": ["Of the sites that DFT relaxed, the cheapest is Rh2.", "Relaxing moves the nearest atoms: 4 Ge by 0.02 Å inwards; 4 Sc by under 0.01 Å; 4 Rh by 0.03 Å inwards.", "A learned potential (PET-OMat) gave DFT its first guess, and found no other low minimum by pushing the atoms around this vacancy. A further site was relaxed only with that potential, which puts Rh1 higher, though it can misrank them."]}, "run_times": {"this_property": ["The learned potential PET-OMat, relaxations of a supercell with a vacancy (67 atoms, 2 defect positions): 43 s on 16 vCPUs (AMD EPYC).", "r²SCAN relaxation in a fixed cell, 2 runs (16 k-points, 4 steps): 27 s (67 atoms) and 37 s (68 atoms) on 16 vCPUs (AMD EPYC).", "r²SCAN single point, 4 runs (67 atoms): from 24 s (16 k-points) to 1.9 min (5×5×5 k-mesh) on 16 vCPUs (AMD EPYC), summing to 4.3 min.", "r²SCAN single point, 2 runs (17 atoms): 10 s (4×4×4 k-mesh) and 26 s (500 k-points) on 4 vCPUs (AMD EPYC).", "Together these used 1.7 vCPU-hours.", "Its runs, timed or not, include those on the perfect crystal, but not any shared ones behind its element's energy."]}}